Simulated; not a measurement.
{"formula": "NdN", "space_group": "Fm-3m", "property": "relaxed structure and ground state", "method": {"name": "optB86b-vdW", "program": "VASP 6.6.1", "in_general": "The crystal is relaxed with density functional theory in VASP, a plane-wave PAW code, using optB86b-vdW, a nonlocal van der Waals functional, with spin. DFT starts from a learned potential's guess (PET-MAD or PET-OMat) where that lies near the starting structure, and from the starting structure too where the guess goes far. A few collinear magnetic orders are tried wherever a moment survives, and the relaxation keeps the starting symmetry unless such an order lowers it. All this is at 0 K, for perfectly ordered crystals, without zero-point energy, spin–orbit coupling or a Hubbard U. VASP gives the energies, forces and stresses, and our own optimiser moves the atoms and the cell, with the stress corrected for the finite cutoff.", "caveats": ["Holding 4f in the core can leave false steps in formation energy against La and Lu, which keep it in the valence. We haven't measured them in optB86b-vdW. A frozen 4f shell overstates the lanthanides' contraction. In our r²SCAN tests against measured cells, insulators' volumes were typically 2% too large with Pr or Nd and 1 to 2% too small with Dy to Tm, against 0.5% too large with Y, La or Lu.", "Our PAW files hold the 4f electrons of Nd in the core, as those of a trivalent ion, so its 4f moments and levels are left out unless a method treats that shell by name."]}, "notes": ["Nd is calculated as trivalent, with its 4f electrons held in the core, so their moment and levels are left out.", "Holding 4f in the core can leave false steps in formation energy against La and Lu, which keep it in the valence. We haven't measured them in optB86b-vdW. A frozen 4f shell overstates the lanthanides' contraction. In our r²SCAN tests against measured cells, insulators' volumes were typically 2% too large with Pr or Nd and 1 to 2% too small with Dy to Tm, against 0.5% too large with Y, La or Lu."], "structure": {"cell": {"a": 5.137}, "sites": [["Nd", "4a", 0, 0, 0], ["N", "4b", 0.5, 0.5, 0.5]], "relaxed_in": "optB86b-vdW", "starting_structure": "a measured one from the Crystallography Open Database", "before_relaxation": {"space_group": "Fm-3m", "cell": {"a": 5.132}, "sites": [["Nd", "4a", 0, 0, 0], ["N", "4b", 0.5, 0.5, 0.5]]}}, "values": {"volume_Å3_per_atom": 16.94, "density_g_per_cm3": 7.75, "formation_energy_eV_per_atom": -1.553, "band_gap_eV": 0.0, "magnetic_order_without_4f_moments": "none"}, "measured": ["Measured at an unlisted temperature: a = 5.132 Å (Monatshefte für Chemie 111, 945, 1980; COD 1537963). The relaxed volume is 0.3% larger."], "notes_on_the_results": {"notes": ["Relaxed NdN: space group Fm-3m, 2 atoms in the primitive cell, 16.94 Å³ per atom, 7.75 g/cm³", "Neighbours: Nd has 6 N at 2.57 Å and 12 Nd at 3.63 Å [NdN₆ octahedron]. N has 6 Nd at 2.57 Å.", "Formation energy: −1.553 eV per atom, from double hcp Nd (space group P6_3/mmc) and N₂ molecules.", "Magnetism: no moments. No lower state came from starting with parallel spins. Nd's 4f moment is left out, since its 4f electrons are held in the core.", "Band gap (optB86b-vdW): none, as the valence and conduction bands overlap, by at least 0.08 eV. The density of states at the Fermi level, averaged over about 0.1 eV, is 0.03 per eV per atom."]}, "run_times": {"this_calculation": ["VASP, optB86b-vdW single point, 3 runs (2 atoms, light settings): from 10 s (5×5×5 k-mesh, spin-polarised) to 16 s (11×11×11 k-mesh, spin-polarised) on 16 vCPUs, summing to 38 s.", "The learned potential PET-OMat, finite-difference Hessian to precondition DFT's relaxation, 2 runs (2 atoms): 9 to 11 s each on 4 vCPUs (AMD EPYC).", "VASP, optB86b-vdW relaxation, 2 runs (2 atoms, 3 steps): 30 s (11×11×11 k-mesh) and 51 s (15×15×15 k-mesh) on 16 vCPUs.", "VASP, optB86b-vdW single point with band energies (2 atoms, 11×11×11 k-mesh, bands at 491 k-points): 37 s on 16 vCPUs (AMD EPYC).", "Together these used 43 vCPU-minutes."]}}